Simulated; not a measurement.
{"formula": "SrCaMgSbP", "space_group": "Cmc2_1", "property": "electronic permittivity and Born charges", "method": {"name": "HSE06 perturbation theory, with the ions held, on the structure from r²SCAN+rVV10", "program": "dft", "known_error": "In our tests of HSE06 on 19 crystals without moments, the electronic permittivity was typically 2% from the measured one, and at worst 35% too low."}, "notes": ["The indices and the reflectance, at normal incidence, hold well below the gap and above the vibrations, and the polarisability is by Clausius and Mossotti's relation. A single permittivity is a mean over directions, and the single index and the reflectance follow from the mean electronic permittivity. The principal indices are listed lowest first, and the birefringence is their spread.", "Tensors have x along a and y in the plane of a and b, and a Born tensor is that of the atom at its site's listed position, with a row for each direction of the field.", "The structure's stability wasn't tested in HSE06.", "The values leave out spin–orbit coupling.", "The remaining notes are on the crystal's structure and ground state.", "The gap in r²SCAN+rVV10 is typically 20 to 30% too narrow, by our tests."], "caution": "Some of these results are doubtful; see the notes after them.", "structure": {"cell": {"a": 4.42, "b": 16.774, "c": 7.64}, "sites": [["Sr", "4a", 0, 0.2158, 0], ["Ca", "4a", 0, 0.0372, 0.3718], ["Mg", "4a", 0, 0.4034, 0.2028], ["Sb", "4a", 0, 0.4323, 0.5782], ["P", "4a", 0, 0.1656, 0.6154]], "relaxed_in": "r²SCAN+rVV10", "starting_structure": "a calculated one from the Open Quantum Materials Database"}, "values": {"electronic_permittivity": 7.78, "refractive_index": 2.79, "principal_refractive_indices": [2.752, 2.792, 2.823], "birefringence": 0.071, "reflectance_below_the_gap": 0.223, "electronic_polarisability_Å3_per_formula_unit": 23.4, "electronic_permittivity_tensor": [[7.8, 0, 0], [0, 7.57, 0], [0, 0, 7.97]], "born_charges_e": [{"site": "Sr", "mean": 2.4, "tensor": [[2.24, 0, 0], [0, 3.1, 0.35], [0, 0.25, 1.86]]}, {"site": "Ca", "mean": 2.0, "tensor": [[2.21, 0, 0], [0, 1.41, 0.14], [0, 0.04, 2.37]]}, {"site": "Mg", "mean": 1.67, "tensor": [[1.83, 0, 0], [0, 1.39, 0.08], [0, -0.13, 1.78]]}, {"site": "Sb", "mean": -2.87, "tensor": [[-2.93, 0, 0], [0, -2.57, -0.4], [0, -0.07, -3.1]]}, {"site": "P", "mean": -3.2, "tensor": [[-3.35, 0, 0], [0, -3.33, 0.17], [0, 0.01, -2.92]]}]}, "ground_state": {"method": "r²SCAN+rVV10", "program": "dft", "energy_above_hull_meV_per_atom": 15, "magnetic_order": "none"}, "notes_on_the_results": {"notes": ["Where the gap without exact exchange is narrow or closed, as it is here, HSE06's electronic permittivity can be far off."]}, "run_times": {"this_property": ["HSE06 single point (10 atoms, 36 k-points): 20 s on 16 vCPUs (AMD EPYC).", "HSE06 DFPT permittivity and Born charges with their ground state (10 atoms, 36 k-points, 432-point k-mesh for the field's response in a reduced basis, 768-point k-mesh for the sum of the electric susceptibility, 12-point k-mesh for the exact exchange in that response): 34 min on 32 vCPUs (Intel Xeon).", "Together these used 18 vCPU-hours."]}}